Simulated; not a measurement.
{"molecule": "Hf(NH2)(NMe2)3", "what": "How amidotris(dimethylamido)hafnium ionises, takes up an electron and breaks into ions, in the gas", "formula": "C6H20HfN4", "ligands": {"NH2": "amido", "NMe2": "dimethylamido"}, "about": "Each species is calculated as one molecule in vacuum, in its lowest form found. Molecules are chosen to fill series, and some have never been made.", "series": ["The ions of Hf(NMe2)3X, in the gas", "The ions of Hf(NH2)X3, in the gas", "The ions of Hf(NH2)₄₋ₙ(NMe2)ₙ, in the gas", "The ions of Hf(NH2)(NMe2)ₙ, in the gas", "Ions by the loss of X from Hf(NMe2)3X, in the gas", "Ions by the loss of NH2 from Hf(NH2)X3, in the gas", "Ions by the loss of NH2 from Hf(NH2)₄₋ₙ(NMe2)ₙ, in the gas", "Ions by the loss of NH2 from Hf(NH2)(NMe2)ₙ, in the gas", "Ions by the loss of NMe2 from Hf(NMe2)3X, in the gas", "Ions by the loss of X from Hf(NH2)X3, in the gas", "Ions by the loss of NMe2 from Hf(NH2)₄₋ₙ(NMe2)ₙ, in the gas", "Ions by the loss of NMe2 from Hf(NH2)(NMe2)ₙ, in the gas"], "method": {"program": "PySCF 2.15.1, with density fitting. Our own code converges most of its orbitals, by direct minimisation, moves the atoms, and does some of its sums in a faster order.", "structures": "Relaxed in ωB97X-D3(BJ) and def2-TZVP (def2-SVP on C and H past 12 atoms), with core potentials beyond Kr, and with diffuse s and p functions for an anion. Differences of its forces gave the harmonic vibrations. Hirshfeld's charges and spins rest on spherical, spin-restricted Hartree–Fock atoms in their ground configurations, with fractional fillings.", "search": "A neutral's shapes, conformers and spins were searched with the learned potential OrbMol-v2, and then with DFT. Each ion was relaxed in its likely spins, first in def2-SVP, from the neutral's structure, from forms that the potential proposed and, with up to 8 atoms, from stretched and bent ones. NMe2⁺ also started with a hydrogen moved on to the radical's N, O or S. An ion is given in the lowest form that any start reached, even if its bonds changed. Other isomers weren't searched for, and may lie lower.", "energies": "Differences of single points on those structures, with all electrons and scalar relativity (X2C), in x2c-TZVPPall with diffuse s, p and d functions (on H, x2c-TZVPall with a diffuse s). Each electronic state is the lowest found in ωB97X-D3(BJ), and the other methods start from it. Open shells are unrestricted, and so is a singlet where that was found to lower it. The main method is ωB97M-V, whose VV10 term is added after convergence, and B2GP-PLYP is a double hybrid. Each species has the spin that is lowest in ωB97M-V, unless all three other functionals put another lower. PBE0, and r²SCAN more so, tend to spread a hole or an extra electron too widely, which makes such ions too stable. An anion counts only if it holds its electron, in ωB97M-V and at its own structure, since the energy of one that doesn't depends on the basis.", "shared_terms": "Every method's value includes the same spin–orbit shift, from two-component X2C with Boettger's screening, in a split-valence basis, with 30% exact and 70% non-collinear Slater exchange, whose spin part is scaled where a transition metal's spin would otherwise change. In tests that scaling itself lowered a state by up to 0.14 eV (2% of an ionisation energy), and which states had it isn't recorded. The shift can also miss much of a degenerate level's lowering, which matters most in small radicals of heavy metals. Adiabatic values and thresholds are for 0 K, with the same unscaled zero-point energies. Vertical ones have none. An affinity is positive where the anion lies below the neutral.", "neutrals_whose_search_was_refined_in_PBE0-D3(BJ)_in_dft": ["Hf(NH2)(NMe2)3", "Hf(NMe2)3", "NH2", "Hf(NH2)(NMe2)2", "NMe2"]}, "checks_against_measurements": ["On 24 measured vertical ionisation energies of transition metals' compounds (d⁰ and d¹⁰ halides and oxides, metallocenes and two carbonyls), ωB97M-V is off by a mean of 0.22 eV (2.3%), which passes the limit of 5% that was set beforehand, as do its trends. It had no case like this one, so this counts as unchecked.", "On 23 measured adiabatic ionisation energies of transition metals' compounds (small oxides, carbonyls, Cp compounds and three monofluorides), ωB97M-V is off by a mean of 0.22 eV (2.9%), which passes the limit of 5% that was set beforehand, as do its trends. It had no case like this one, so this counts as unchecked.", "On 36 measured adiabatic electron affinities of transition metals' compounds (mostly oxides and carbonyls, with only two halides), ωB97M-V is off by a mean of 0.20 eV (9.8%), which passes the limit of 12% that was set beforehand, as do its trends. It had no case like this one, so this counts as unchecked.", "On 14 measured vertical detachment energies (two thirds of them of metal halides' closed-shell anions), ωB97M-V is off by a mean of 0.13 eV (2.7%), but that is too few to judge. It gave no value for 1 more. Its mean signed error is -2.0%, and its largest is 0.22 eV. Its differences between related molecules are 17% off, and 5 of the 5 that are clearly not zero have the right sign. The other methods' mean errors are PBE0-D3(BJ) 11.1% on 14, r²SCAN-D4 15.0% on 14, B2GP-PLYP-D3(BJ) 5.4% on 14, CCSD(T) 1.2% on 14.", "On 16 measured thresholds of dissociative ionisation (of halomethanes, three hydrides and three carbonyls), ωB97M-V is off by a mean of 0.25 eV (2.1%), which passes the limit of 3% that was set beforehand, as do its trends. It had no case like this one, so this counts as unchecked.", "Vertical affinities and the other thresholds have no check of their own."], "check_of_the_search": "120 of these molecules, of up to 25 atoms, were drawn at random and calculated again from other starts, with twice the search. Of 63 main-group ones, 59 kept their ionisation energies and adiabatic affinity within 0.05 eV (about 0.5% of an ionisation energy), and in 1 a value changed by over 0.2 eV or only one search found the ion. Of 57 with a transition metal, 54 kept their ionisation energies and adiabatic affinity within 0.05 eV (about 0.5% of an ionisation energy), and in none a value changed by over 0.2 eV or only one search found the ion.", "check_in_a_second_code": "Psi4 1.11 repeated ωB97M-V's single points for 56 small molecules drawn at random, from its own first guess and with no search for the electronic state. Of 99 adiabatic ionisation energies and affinities, 88 agree within 0.02 eV (about 0.2% of an ionisation energy, or 1% of an affinity), and 9 differ by over 0.1 eV. In 8 of those Psi4's total energies are the higher, as they would be if it stopped in a higher state. The median difference is 0.3 meV. ", "ionisation": {"vertical_ionisation_energy": {"eV": {"ωB97M-V": 7.64, "PBE0-D3(BJ)": 7.3, "r²SCAN-D4": 7.01, "B2GP-PLYP-D3(BJ)": 7.6}, "agreement": "They agree on its sign, and span 0.63 eV (8% of ωB97M-V's).", "of_which_eV": {"spin–orbit": -0.01}}, "adiabatic_ionisation_energy": {"eV": {"ωB97M-V": 7.01, "PBE0-D3(BJ)": 6.77, "r²SCAN-D4": 6.62, "B2GP-PLYP-D3(BJ)": 6.95}, "agreement": "They agree on its sign, and span 0.39 eV (6% of ωB97M-V's).", "of_which_eV": {"zero-point": 0.02, "spin–orbit": 0.01}}, "the_ion's_relaxation_from_the_neutral's_structure_in_ωB97M-V_eV": -0.66, "the_orbital_that_is_emptied_in_ωB97M-V": {"percent_on": {"N 2p": 72, "H 1s": 17, "Hf 5d": 6}, "rms_radius_Å": 1.7, "without_that_electron_it_is_a": "doublet"}}, "attachment": {"adiabatic_electron_affinity": {"eV": {"ωB97M-V": -0.77, "PBE0-D3(BJ)": -0.68, "r²SCAN-D4": -0.6, "B2GP-PLYP-D3(BJ)": -0.75}, "agreement": "They agree on its sign, and span 0.17 eV (22% of ωB97M-V's).", "of_which_eV": {"zero-point": 0.06, "spin–orbit": -0.03}}, "anion's_vertical_detachment_energy": {"eV": {"ωB97M-V": 0.32, "PBE0-D3(BJ)": 0.42, "r²SCAN-D4": 0.49, "B2GP-PLYP-D3(BJ)": 0.33}, "agreement": "They agree on its sign, and span 0.17 eV (53% of ωB97M-V's).", "of_which_eV": {"spin–orbit": 0.0}}, "the_extra_electron's_orbital_in_the_relaxed_anion_in_ωB97M-V": {"percent_on": {"Hf 5d": 42, "Hf 6s": 24, "N 2p": 5, "beyond the free atoms' filled and partly filled shells": 20}, "rms_radius_Å": 2.5, "without_that_electron_it_is_a": "singlet"}, "notes": ["At the neutral's structure, Hf(NH2)(NMe2)3⁻ isn't bound in these calculations, so no vertical affinity is given.", "In ωB97M-V the anion lies above the neutral and a free electron, so it's at best metastable."]}, "breaking": {"a_threshold_is": "The least energy that an electron has to bring, for two parts at rest in their lowest forms. An ion can appear later than that, since no barrier or rate of breaking is calculated, and attachment happens only at the molecule's resonances, which aren't calculated either. A negative threshold means that the step gives out energy. To break a bond into neutrals or an ion pair, an electron usually has to excite the molecule first, which can take several eV more than the energy given. Only the breaks that are listed were calculated, and another, such as one within a ligand or the loss of H2 or HX, may need less.", "breaks": [{"parts": [{"species": "Hf(NMe2)3", "name": "tris(dimethylamido)hafnium", "spins": {"Hf(NMe2)3": "doublet", "Hf(NMe2)3⁺": "singlet", "Hf(NMe2)3⁻": "singlet"}, "in_ωB97M-V_eV": {"adiabatic ionisation energy": 5.23, "adiabatic electron affinity": 0.11}}, {"species": "NH2", "name": "amino radical", "spins": {"NH2": "doublet", "NH2⁺": "triplet", "NH2⁻": "singlet"}, "in_ωB97M-V_eV": {"adiabatic ionisation energy": 11.11, "adiabatic electron affinity": 0.67}}], "thresholds": [{"bond dissociation energy at 0 K": "Hf(NH2)(NMe2)3 → Hf(NMe2)3 + NH2", "eV": {"ωB97M-V": 4.68, "PBE0-D3(BJ)": 4.47, "r²SCAN-D4": 4.4, "B2GP-PLYP-D3(BJ)": 4.63}, "agreement": "They agree on its sign, and span 0.28 eV (6% of ωB97M-V's).", "of_which_eV": {"zero-point": -0.13, "spin–orbit": 0.03}}, {"dissociative ionisation": "e⁻ + Hf(NH2)(NMe2)3 → Hf(NMe2)3⁺ + NH2 + 2 e⁻", "eV": {"ωB97M-V": 9.92, "PBE0-D3(BJ)": 9.71, "r²SCAN-D4": 9.65, "B2GP-PLYP-D3(BJ)": 9.8}, "agreement": "They agree on its sign, and span 0.27 eV (3% of ωB97M-V's).", "of_which_eV": {"zero-point": -0.06, "spin–orbit": 0.0}, "dissociation_energy_of_Hf(NH2)(NMe2)3⁺_into_these_in_ωB97M-V_eV": 2.91}, {"dissociative ionisation": "e⁻ + Hf(NH2)(NMe2)3 → Hf(NMe2)3 + NH2⁺ + 2 e⁻", "eV": {"ωB97M-V": 15.79, "PBE0-D3(BJ)": 15.57, "r²SCAN-D4": 15.49, "B2GP-PLYP-D3(BJ)": 15.71}, "agreement": "They agree on its sign, and span 0.30 eV (2% of ωB97M-V's).", "of_which_eV": {"zero-point": -0.19, "spin–orbit": 0.03}, "dissociation_energy_of_Hf(NH2)(NMe2)3⁺_into_these_in_ωB97M-V_eV": 8.78}, {"dissociative attachment": "e⁻ + Hf(NH2)(NMe2)3 → Hf(NMe2)3⁻ + NH2", "eV": {"ωB97M-V": 4.57, "PBE0-D3(BJ)": 4.37, "r²SCAN-D4": 4.32, "B2GP-PLYP-D3(BJ)": 4.42}, "agreement": "They agree on its sign, and span 0.25 eV (5% of ωB97M-V's).", "of_which_eV": {"zero-point": -0.22, "spin–orbit": 0.05}, "dissociation_energy_of_Hf(NH2)(NMe2)3⁻_into_these_in_ωB97M-V_eV": 3.8}, {"dissociative attachment": "e⁻ + Hf(NH2)(NMe2)3 → Hf(NMe2)3 + NH2⁻", "eV": {"ωB97M-V": 4.01, "PBE0-D3(BJ)": 3.93, "r²SCAN-D4": 3.87, "B2GP-PLYP-D3(BJ)": 3.98}, "agreement": "They agree on its sign, and span 0.14 eV (3% of ωB97M-V's).", "of_which_eV": {"zero-point": -0.14, "spin–orbit": 0.03}, "dissociation_energy_of_Hf(NH2)(NMe2)3⁻_into_these_in_ωB97M-V_eV": 3.25}, {"ion pair": "e⁻ + Hf(NH2)(NMe2)3 → Hf(NMe2)3⁺ + NH2⁻ + e⁻", "eV": {"ωB97M-V": 9.25, "PBE0-D3(BJ)": 9.17, "r²SCAN-D4": 9.12, "B2GP-PLYP-D3(BJ)": 9.15}, "agreement": "They agree on its sign, and span 0.13 eV (1% of ωB97M-V's).", "of_which_eV": {"zero-point": -0.07, "spin–orbit": 0.0}}]}, {"parts": [{"species": "Hf(NH2)(NMe2)2", "name": "amidobis(dimethylamido)hafnium", "spins": {"Hf(NH2)(NMe2)2": "doublet", "Hf(NH2)(NMe2)2⁺": "singlet", "Hf(NH2)(NMe2)2⁻": "singlet"}, "in_ωB97M-V_eV": {"adiabatic ionisation energy": 5.41, "adiabatic electron affinity": 0.17}}, {"species": "NMe2", "name": "dimethylaminyl radical", "spins": {"NMe2": "doublet", "NMe2⁺": "singlet", "NMe2⁻": "singlet"}, "in_ωB97M-V_eV": {"adiabatic ionisation energy, to NMe2⁺ (rearranged)": 5.76, "adiabatic electron affinity": 0.47}, "notes": ["NMe2⁺ has 1 stretched or broken C–H bond (1.97 Å) and 1 new N–H contact at a bonding distance (1.02 Å).", "In the search's def2-SVP, the lowest form with the neutral's bonds is a triplet 3.2 eV higher, which may not be a minimum."]}], "thresholds": [{"bond dissociation energy at 0 K": "Hf(NH2)(NMe2)3 → Hf(NH2)(NMe2)2 + NMe2", "eV": {"ωB97M-V": 4.11, "PBE0-D3(BJ)": 3.89, "r²SCAN-D4": 3.8, "B2GP-PLYP-D3(BJ)": 4.15}, "agreement": "They agree on its sign, and span 0.35 eV (9% of ωB97M-V's).", "of_which_eV": {"zero-point": -0.11, "spin–orbit": 0.05}}, {"dissociative ionisation": "e⁻ + Hf(NH2)(NMe2)3 → Hf(NH2)(NMe2)2⁺ + NMe2 + 2 e⁻", "eV": {"ωB97M-V": 9.52, "PBE0-D3(BJ)": 9.32, "r²SCAN-D4": 9.27, "B2GP-PLYP-D3(BJ)": 9.52}, "agreement": "They agree on its sign, and span 0.25 eV (3% of ωB97M-V's).", "of_which_eV": {"zero-point": -0.03, "spin–orbit": 0.02}, "dissociation_energy_of_Hf(NH2)(NMe2)3⁺_into_these_in_ωB97M-V_eV": 2.51}, {"dissociative ionisation": "e⁻ + Hf(NH2)(NMe2)3 → Hf(NH2)(NMe2)2 + NMe2⁺ (rearranged) + 2 e⁻", "eV": {"ωB97M-V": 9.86, "PBE0-D3(BJ)": 9.78, "r²SCAN-D4": 9.79, "B2GP-PLYP-D3(BJ)": 9.89}, "agreement": "They agree on its sign, and span 0.11 eV (1% of ωB97M-V's).", "of_which_eV": {"zero-point": 0.04, "spin–orbit": 0.05}, "dissociation_energy_of_Hf(NH2)(NMe2)3⁺_into_these_in_ωB97M-V_eV": 2.86}, {"dissociative attachment": "e⁻ + Hf(NH2)(NMe2)3 → Hf(NH2)(NMe2)2⁻ + NMe2", "eV": {"ωB97M-V": 3.94, "PBE0-D3(BJ)": 3.79, "r²SCAN-D4": 3.74, "B2GP-PLYP-D3(BJ)": 3.9}, "agreement": "They agree on its sign, and span 0.20 eV (5% of ωB97M-V's).", "of_which_eV": {"zero-point": -0.2, "spin–orbit": 0.06}, "dissociation_energy_of_Hf(NH2)(NMe2)3⁻_into_these_in_ωB97M-V_eV": 3.17}, {"dissociative attachment": "e⁻ + Hf(NH2)(NMe2)3 → Hf(NH2)(NMe2)2 + NMe2⁻", "eV": {"ωB97M-V": 3.64, "PBE0-D3(BJ)": 3.5, "r²SCAN-D4": 3.4, "B2GP-PLYP-D3(BJ)": 3.69}, "agreement": "They agree on its sign, and span 0.29 eV (8% of ωB97M-V's).", "of_which_eV": {"zero-point": -0.18, "spin–orbit": 0.05}, "dissociation_energy_of_Hf(NH2)(NMe2)3⁻_into_these_in_ωB97M-V_eV": 2.87}, {"ion pair": "e⁻ + Hf(NH2)(NMe2)3 → Hf(NH2)(NMe2)2⁺ + NMe2⁻ + e⁻", "eV": {"ωB97M-V": 9.05, "PBE0-D3(BJ)": 8.93, "r²SCAN-D4": 8.86, "B2GP-PLYP-D3(BJ)": 9.06}, "agreement": "They agree on its sign, and span 0.20 eV (2% of ωB97M-V's).", "of_which_eV": {"zero-point": -0.11, "spin–orbit": 0.02}}]}], "notes": ["In ωB97M-V the lowest dissociative ionisation here is e⁻ + Hf(NH2)(NMe2)3 → Hf(NH2)(NMe2)2⁺ + NMe2 + 2 e⁻, at 9.52 eV. It's the lowest in the other methods too.", "In ωB97M-V the lowest dissociative attachment here is e⁻ + Hf(NH2)(NMe2)3 → Hf(NH2)(NMe2)2 + NMe2⁻, at 3.64 eV. It's the lowest in the other methods too."]}, "structures": [{"species": "Hf(NH2)(NMe2)3", "spin": "singlet", "in_ωB97X-D3(BJ)": {"parts": [{"part": "Hf", "count": 1, "Hirshfeld_charge_e": 0.71}, {"part": "NH2", "count": 1, "distances_Å": {"Hf–N": 2.071}, "Hirshfeld_charge_e": -0.22}, {"part": "NMe2", "count": 2, "distances_Å": {"Hf–N": 2.041}, "Hirshfeld_charge_e": -0.15}, {"part": "NMe2", "count": 1, "distances_Å": {"Hf–N": 2.048}, "Hirshfeld_charge_e": -0.18}], "angles_degrees": {"N–Hf–N": [107, 108, 111, 112]}, "zero_point_energy_eV": 7.325, "atoms_Å": "Hf 0.000 0.000 0.000; N 1.590 -1.295 -0.291; H 1.557 -2.219 -0.702; H 2.543 -1.118 -0.001; C -2.048 -2.020 -0.429; N -1.693 -1.003 0.542; C -2.577 -0.956 1.682; H -2.015 -3.043 -0.004; H -1.343 -2.004 -1.285; H -3.059 -1.862 -0.853; H -3.621 -0.731 1.386; H -2.593 -1.916 2.235; H -2.253 -0.169 2.383; C 0.826 0.718 2.706; N 0.534 1.346 1.430; C 0.678 2.784 1.448; H 1.867 0.905 3.038; H 0.148 1.069 3.510; H 0.704 -0.380 2.636; H 0.444 3.200 0.456; H 1.710 3.092 1.712; H -0.002 3.257 2.184; C 0.649 1.491 -2.586; N -0.419 1.023 -1.725; C -1.734 1.301 -2.264; H 0.607 1.025 -3.592; H 0.613 2.590 -2.729; H 1.634 1.244 -2.154; H -1.905 2.389 -2.393; H -1.882 0.829 -3.257; H -2.516 0.918 -1.589"}}, {"species": "Hf(NH2)(NMe2)3⁺", "spin": "doublet", "⟨S²⟩_in_ωB97M-V": 0.76, "starts_relaxed": {"by the learned potential": 36, "by DFT": 3}, "in_ωB97X-D3(BJ)": {"parts": [{"part": "Hf", "count": 1, "Hirshfeld_charge_e": 0.78, "Hirshfeld_spin": -0.01}, {"part": "NH2", "count": 1, "distances_Å": {"Hf–N": 2.028}, "Hirshfeld_charge_e": -0.13, "Hirshfeld_spin": 0.0}, {"part": "NMe2", "count": 1, "distances_Å": {"Hf–N": 2.239}, "Hirshfeld_charge_e": 0.39, "Hirshfeld_spin": 0.91}, {"part": "NMe2", "count": 1, "distances_Å": {"Hf–N": 2.004}, "Hirshfeld_charge_e": -0.01, "Hirshfeld_spin": 0.07}, {"part": "NMe2", "count": 1, "distances_Å": {"Hf–N": 2.002}, "Hirshfeld_charge_e": -0.02, "Hirshfeld_spin": 0.03}], "angles_degrees": {"N–Hf–N": [98, 102, 105, 115, 116, 118]}, "zero_point_energy_eV": 7.341, "atoms_Å": "Hf 0.000 0.000 0.000; N 1.460 -1.407 -0.019; H 1.841 -1.909 -0.812; H 2.032 -1.640 0.787; C -3.151 -0.461 0.468; N -1.860 -1.088 0.606; C -1.875 -2.389 1.229; H -3.830 -1.117 -0.106; H -3.065 0.505 -0.047; H -3.604 -0.314 1.465; H -2.334 -2.319 2.232; H -2.502 -3.078 0.633; H -0.859 -2.794 1.306; C 0.980 1.182 2.693; N 0.098 1.280 1.538; C -0.748 2.465 1.551; H 1.670 2.042 2.744; H 0.404 1.151 3.635; H 1.591 0.267 2.638; H -1.411 2.480 0.667; H -0.152 3.394 1.532; H -1.393 2.490 2.448; C -0.363 -0.307 -2.802; N -0.520 0.734 -1.788; C -0.959 2.006 -2.335; H -1.311 -0.504 -3.333; H 0.408 -0.048 -3.548; H -0.055 -1.265 -2.335; H -0.244 2.383 -3.088; H -1.946 1.915 -2.824; H -1.036 2.764 -1.541"}}, {"species": "Hf(NH2)(NMe2)3⁻", "spin": "doublet", "⟨S²⟩_in_ωB97M-V": 0.75, "starts_relaxed": {"by the learned potential": 36, "by DFT": 3}, "in_ωB97X-D3(BJ)": {"parts": [{"part": "Hf", "count": 1, "Hirshfeld_charge_e": 0.47, "Hirshfeld_spin": 0.69}, {"part": "NH2", "count": 1, "distances_Å": {"Hf–N": 2.094}, "Hirshfeld_charge_e": -0.27, "Hirshfeld_spin": 0.03}, {"part": "NMe2", "count": 1, "distances_Å": {"Hf–N": 2.126}, "Hirshfeld_charge_e": -0.43, "Hirshfeld_spin": 0.14}, {"part": "NMe2", "count": 1, "distances_Å": {"Hf–N": 2.13}, "Hirshfeld_charge_e": -0.43, "Hirshfeld_spin": 0.11}, {"part": "NMe2", "count": 1, "distances_Å": {"Hf–N": 2.102}, "Hirshfeld_charge_e": -0.33, "Hirshfeld_spin": 0.04}], "angles_degrees": {"N–Hf–N": [94, 95, 119, 161]}, "zero_point_energy_eV": 7.268, "atoms_Å": "Hf 0.000 0.000 0.000; N 1.056 -1.697 0.625; H 0.636 -2.606 0.767; H 2.055 -1.765 0.765; C -3.145 -0.987 0.268; N -1.828 -1.040 -0.305; C -1.739 -2.081 -1.305; H -3.931 -0.771 -0.495; H -3.192 -0.196 1.032; H -3.438 -1.947 0.755; H -1.930 -3.096 -0.886; H -2.468 -1.939 -2.136; H -0.732 -2.103 -1.760; C 1.622 2.710 0.263; N 1.437 1.372 0.768; C 2.100 1.214 2.040; H 1.240 3.486 0.965; H 2.698 2.946 0.085; H 1.089 2.843 -0.692; H 1.940 0.201 2.440; H 1.730 1.934 2.805; H 3.201 1.377 1.959; C 1.487 0.812 -2.610; N 0.195 0.630 -1.996; C -0.877 0.777 -2.949; H 1.677 0.075 -3.424; H 1.601 1.823 -3.066; H 2.288 0.698 -1.862; H -0.888 1.787 -3.417; H -0.803 0.044 -3.786; H -1.849 0.625 -2.456"}}], "run_times": ["ωB97X-D3(BJ) relaxations of a neutral species, with its vibrations, and its single points in four functionals and with spin–orbit coupling, and its ions at that structure, its Hartree–Fock orbitals and its dipole in small fields, in PySCF, 2 runs (28 to 31 atoms): 2,706 to 3,734 s each on 16 vCPUs (AMD EPYC).", "search over the ions' shapes, conformers and spins, with the learned potential OrbMol-v2, 5 runs (3 to 31 atoms): 16 to 483 s each on 4 vCPUs (AMD EPYC).", "ωB97X-D3(BJ) relaxations of a cation, with its vibrations, and its single points in four functionals and with spin–orbit coupling, in PySCF, 2 runs (28 to 31 atoms): 1,725 to 2,563 s each on 16 vCPUs (AMD EPYC, Intel Xeon).", "ωB97X-D3(BJ) relaxations of an anion, with its vibrations, and its single points in four functionals and with spin–orbit coupling, in PySCF, 2 runs (28 to 31 atoms): 2,866 to 4,990 s each on 16 vCPUs (AMD EPYC).", "ωB97X-D3(BJ) relaxations of a neutral species, with its vibrations, and its single points in four functionals and with spin–orbit coupling, and its ions at that structure, its Hartree–Fock orbitals and its dipole in small fields, in PySCF, 2 runs (3 to 9 atoms): 36 to 333 s each on 4 vCPUs (AMD EPYC).", "ωB97X-D3(BJ) relaxations of a cation, with its vibrations, and its single points in four functionals and with spin–orbit coupling, in PySCF, 2 runs (3 to 9 atoms): 22 to 185 s each on 4 vCPUs (AMD EPYC, Intel Xeon).", "ωB97X-D3(BJ) relaxations of an anion, with its vibrations, and its single points in four functionals and with spin–orbit coupling, in PySCF, 2 runs (3 to 9 atoms): 26 to 236 s each on 4 vCPUs (AMD EPYC).", "ωB97X-D3(BJ) relaxations of a neutral species, with its vibrations, and its single points in four functionals and with spin–orbit coupling, and its ions at that structure, its Hartree–Fock orbitals and its dipole in small fields, in PySCF (22 atoms): 2,292 s on 8 vCPUs (AMD EPYC).", "ωB97X-D3(BJ) relaxations of a cation, with its vibrations, and its single points in four functionals and with spin–orbit coupling, in PySCF (22 atoms): 1,799 s on 8 vCPUs (AMD EPYC).", "ωB97X-D3(BJ) relaxations of an anion, with its vibrations, and its single points in four functionals and with spin–orbit coupling, in PySCF (22 atoms): 2,368 s on 8 vCPUs (AMD EPYC)."]}